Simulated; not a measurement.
{"formula": "Ba2SnSbAs", "space_group": "P2_1/m", "property": "effective masses", "method": {"name": "r²SCAN+rVV10 without spin–orbit coupling or phonons, as the bare bands' conductivity masses, averaged over each edge's carriers at 300 K", "program": "The DFT code and BoltzTraP2 26.3.1", "known_error": "Our tests don't cover masses that fail their checks, or that are from a gap under 0.1 eV."}, "caution": "Some of these results are doubtful; see the notes after them.", "values": {"electron_mass_mₑ": null, "hole_mass_mₑ": null}, "structure": {"cell": {"a": 7.517, "b": 4.628, "c": 11.567, "beta": 107.7}, "sites": [["Ba", "2e", 0.1732, 0.25, 0.3837], ["Ba", "2e", 0.7651, 0.25, 0.0085], ["Sn", "2e", 0.315, 0.25, 0.7782], ["Sb", "2e", 0.6734, 0.25, 0.3732], ["As", "2e", 0.9818, 0.25, 0.8183]], "relaxed_in": "r²SCAN+rVV10", "starting_structure": "a calculated one from the Alexandria database"}, "ground_state": {"method": "r²SCAN+rVV10", "program": "dft", "energy_above_hull_meV_per_atom": 58, "magnetic_order": "none"}, "notes_on_the_results": {"notes": ["Carrier masses, by BoltzTraP2 on the DFT code's bands in r²SCAN+rVV10 without spin–orbit coupling, whose gap is 0.09 eV. They are averaged over the carriers in all of a band edge's valleys at 300 K, with one relaxation time. Below, k is in the reciprocal axes of the conventional cell. The figures in these notes are only a guide, and aren't given as values.", "Electrons, whose edge lies at the zone-boundary point k = (0.5, 0, 0): 0.12 mₑ along b, 0.38 at 14° from c and 0.74 at 14° from the normal to the bc plane, with a harmonic mean of 0.24. Their density-of-states mass, with all bands and valleys, is 0.31 mₑ. At the edge's own wavevector, the next band lies 0.62 eV higher. Among the states within 0.1 eV of the edge, that vertical distance falls to about 0.48 eV.", "Holes, whose edge lies at the zone-boundary point k = (0, 0, 0.5): 0.56 mₑ along b, 0.76 at 9° from a and 1.05 at 9° from the normal to the ab plane, with a harmonic mean of 0.74. Their density-of-states mass, with all bands and valleys, is 0.73 mₑ. At the edge's own wavevector, the next band lies 0.68 eV lower. Among the states within 0.1 eV of the edge, that vertical distance falls to about 0.57 eV.", "With a gap under 0.1 eV the masses are unsure, since a slight error in the levels could close it, or change a light mass greatly.", "The remaining notes are on the crystal's structure and ground state.", "In r²SCAN+rVV10, a gap as narrow as this crystal's is often half the real one, or less."]}, "run_times": {"this_property": ["r²SCAN+rVV10 single point with band energies, 6 runs (10 atoms, 60 k-points): from 11 s (bands at 46 k-points) to 42 s (bands at 259 k-points) on 16 vCPUs (AMD EPYC), summing to 2.8 min.", "BoltzTraP2, band interpolation and Boltzmann transport (10 atoms, 3 bands, 663 irreducible k-points): 23 s on 4 vCPUs (AMD EPYC).", "Together these used 46 vCPU-minutes."]}}